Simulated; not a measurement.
{"film": "amorphous In–Zn oxide (In:Zn = 5:1)", "defect": "one H in an oxygen vacancy", "method": "Plane-wave PAW DFT in VASP 6.6.1, with the potentials In_d, Ga_d_GW, Zn, O and H, at 450 eV, in a periodic amorphous cell of about 72 metal atoms, made self-consistent at the one k-point (¼, ¼, ¼). Each run begins with a rough one in PBEsol, which in a charged cell gives a BRMIX warning, as it starts from neutral atoms. Every run is a single point at a structure that r²SCAN relaxed in our DFT code, in a cell that a learned potential had quenched. A defect's structure is a minimum from a search about one site. It needn't be the lowest there, nor its charge the stable one. The cell has one defect for about 100 O, and a uniform background cancels any charge. Its O are matched to the perfect film's by the least movement, which also names any vacant site, and a distance from the defect is from the nearest of that site and its H. r²SCAN and LAK are meta-GGAs, and HSE06 is a screened hybrid. A shift is a core electron's binding energy, as XPS sees it, less its element's mean in the perfect cell. An initial-state shift has no hole, and is that of the depth of r²SCAN's 1s level, for the metals too. A shift with the hole comes from the cost in total energy of taking an electron from one atom's O 1s, In 3d, Ga 2p or Zn 2p shell and out of the cell, while the valence electrons relax, without spin, and the atoms and the other core electrons are held. That cost less the 1s level's depth is set against its mean over eight O, or two atoms of that metal, drawn at random from the perfect cell, and the difference is added to the initial-state shift. A defect's cell is aligned with the perfect one on the levels of the half of the atoms that lie furthest from the defect. The atoms described are any hydroxyl's O, the nearest metal to any H on metal and, where electrons are trapped, the nearby metal or pair of metals whose spheres gain most s electrons in r²SCAN. Beside an H, those must also match the metals that hold the electrons in our DFT code. If that leaves no O or no metal, the most changed one is added, which is that within 4 Å whose 1s level the defect moves most, up or down. In, Ga and Zn count as bonded to O within 2.65, 2.35 and 2.5 Å, and to H within 2.45, 2.2 and 2.25, and H to O within 1.3.", "film's_making": "The film is modelled by 7 cubic, periodic and stoichiometric cells of 174 atoms, with no surface and no hydrogen of their own. A learned potential cooled each from a melt, at 30 K/ps from 1,900 to 700 K, at no pressure. Most compositions were cooled more slowly, but those like this one then tend to crystallise. 1 more of this film's cells was dropped for beginning to crystallise. r²SCAN relaxed the cells to zero pressure, though a cube keeps a shear stress of about 1 GPa, and aged them: it put a vacancy (neutral, and +2) or a proton at each O, or a hydride beside each metal atom, relaxed, undid that and relaxed again, and kept any form that was over 0.04 eV lower with no O–O or metal–metal bond. A wider search can still find lower ones. A sputtered or ALD film isn't made so, and its structure may differ.", "known_errors": "An initial-state shift can have the wrong sign beside a defect: in our first 450 or so defects, r²SCAN's hole added 0.4 to 1.0 eV at a hydroxyl, and took 0.3 to 1.0 eV from a metal with trapped electrons, 0.2 ± 0.1 from a hydride's metal and 0.1 ± 0.2 from an O beside a vacancy. Beside a charged defect that was alone, with no free carriers, the shifts would be roughly 0.2 eV higher for each positive charge and lower for each negative one, which can be 100% of them, and that isn't added. The few drawn atoms leave the zero of the shifts with a hole unsure by about 0.04 eV, or 8% of a shift of 0.5 eV. In five defects' cells, a cutoff of 600 eV or four k-points moved r²SCAN's shifts by at most 0.01 eV, or 2% of their mean size. Between gases, such shifts were within about 5% of those of PySCF with all electrons, though each metal had only two or three gases. No larger cell was tried, and no second code has repeated a film.", "lab_check": "Against hydroxyls' measured O 1s shifts in eight crystalline hydroxides and oxyhydroxides, r²SCAN's were 14% (0.16 eV) off on average, mostly too small, which passes our bar of 25%. LAK's and HSE06's were 12% off. In amorphous InGaZnO₄, ZnGa₂O₄ and ZnAl₂O₄, seven separations of O 1s from a metal's line, less the same in that metal's own oxide, were 92% (0.23 eV) off in r²SCAN, which misses that bar, though the sources themselves scatter by 0.1 to 0.3 eV. The shifts of metal–metal bonds in GaSe and InSe had the right sign and were 33% too small, but are too few for a test. No shift at a vacancy or a hydride was checked.", "series": "XPS shifts: single H atoms in oxygen vacancies in amorphous In–Zn oxide (In:Zn = 5:1)", "cell": {"name": "cell 6, site 158", "atoms_with_no_defect": "In60 Zn12 O102", "side_Å": 13.24, "film's_density_g/cm³": 6.63}, "charge": "−1", "hydrogen_is": "H on metal", "metals_about_the_vacant_site_in_the_perfect_film": "InZn2", "atoms_within_4_Å_of_the_defect_or_described_below,_by_their_numbers_in_this_cell,_xyz_in_Å": "the vacant site: -0.20 -0.04 2.28; H 173: 0.00 0.00 0.00; Zn 62: -1.16 0.00 1.16; Zn 61: 0.47 -1.38 2.85; In 15: -0.49 1.12 3.61; In 54: 1.88 -0.27 0.15; O 126: 0.64 -1.48 -1.71; O 131: 1.10 2.05 0.56; O 156: -1.62 0.32 -2.08; O 148: -2.16 -1.53 0.41; In 22: 0.38 0.50 -2.63; O 130: 1.49 -2.01 1.19; O 83: -2.22 1.60 0.81; O 114: -0.83 -2.71 3.33; O 150: 2.36 0.74 -1.68; In 57: -1.30 -2.30 -1.41; O 75: 1.74 1.69 4.05; O 125: -0.83 -0.66 5.33; O 129: -0.46 3.10 2.83; O 166: 2.21 -1.58 3.84; O 149: 3.05 0.54 1.80; In 25: -0.69 3.30 0.76; O 104: -2.69 1.67 4.03; In 33: -2.83 1.87 -1.24; In 30: 2.44 2.60 2.09; In 55: 2.16 2.84 -1.16; In 56: -2.13 -3.27 1.74; In 49: 3.18 0.20 4.02; O 139: -4.06 -0.10 2.18; O 160: 0.51 2.63 -2.88; O 119: -0.73 -3.87 -0.01", "about_this_form": ["In r²SCAN this form's highest filled level lies over the conduction edge or within 0.3 eV of it, so in a larger cell the band may take its electrons.", "Its H is bonded as at charge +1, and metals nearby trap the two further electrons. Except in Ga-rich films with no In, such forms nearly always lie over their site's form at +1 in HSE06, even with the Fermi level at the conduction edge."], "atoms": [{"line": "O 1s of atom 139", "is": "the most changed O within 4 Å", "neighbours_(and_how_many_O_each_metal_has)": "In at 2.03 Å (5 O), In at 2.07 Å (5 O), In at 2.13 Å (5 O)", "from_the_defect_Å": 3.86, "in_the_perfect_film": "In at 2.07 Å (5 O), In at 2.15 Å (5 O), Zn at 2.20 Å (4 O), In at 2.21 Å (5 O)", "moved_from_there_Å": 0.24, "initial-state_shift_in_r²SCAN_eV": -0.13, "of_which_the_change_from_the_perfect_film_eV": -0.49, "shift_with_the_hole_eV": {"r²SCAN": -0.05, "LAK": -0.05, "HSE06": -0.04}}, {"line": "Zn 2p of atom 62", "is": "the nearest metal to an H on metal", "neighbours": "O at 1.96 and 1.97 Å; H at 1.64 Å; nearest metal Zn at 2.73 Å", "from_the_defect_Å": 1.47, "in_the_perfect_film": "O at 1.87, 1.90, 1.91 and 2.20 Å; nearest metal In at 3.08 Å", "moved_from_there_Å": 0.65, "initial-state_shift_in_r²SCAN_eV": 0.96, "of_which_the_change_from_the_perfect_film_eV": 0.93, "shift_with_the_hole_eV": {"r²SCAN": 0.08, "LAK": -0.02, "HSE06": 0.06}}, {"line": "In 3d of atom 15", "is": "a metal with a share of the trapped electrons", "neighbours": "O at 2.13, 2.27, 2.31, 2.34 and 2.49 Å; nearest metal Zn at 2.78 Å", "from_the_defect_Å": 1.79, "in_the_perfect_film": "O at 2.03, 2.12, 2.16, 2.23, 2.24 and 2.35 Å; nearest metal In at 3.07 Å", "moved_from_there_Å": 0.25, "s_electrons_gained_in_r²SCAN": 0.12, "initial-state_shift_in_r²SCAN_eV": 0.24, "of_which_the_change_from_the_perfect_film_eV": 0.5, "shift_with_the_hole_eV": {"r²SCAN": -0.34, "LAK": -0.34, "HSE06": -0.38}}], "other_atoms_within_4_Å": {"columns": "the atom (and its neighbours), its distance from the defect in Å, its initial-state shift in r²SCAN, and the change in that from the perfect film, in eV", "rows": ["Zn 61 (3 O, was 4 O) 1.61 0.68 1.11", "In 54 (6 O and 1 H, was 6 O) 1.91 0.01 -0.16", "O 126 (In4) 2.36 -0.22 -0.31", "O 131 (In4) 2.39 -0.48 -0.30", "O 156 (In3) 2.65 0.21 0.00", "O 148 (In3Zn) 2.68 0.14 -0.16", "In 22 (5 O) 2.70 0.25 -0.05", "O 130 (In2Zn2) 2.77 -0.24 0.02", "O 83 (In3Zn) 2.85 0.03 -0.09", "O 114 (In3Zn) 2.94 0.09 -0.07", "O 150 (In4) 2.99 0.36 0.13", "In 57 (5 O) 3.00 0.36 0.02", "O 75 (In4) 3.14 0.29 -0.03", "O 125 (In4) 3.17 0.06 -0.23", "O 129 (In3, was In4) 3.20 -0.42 -0.28", "O 166 (InZn3) 3.26 0.07 0.05", "O 149 (In4) 3.34 -0.05 -0.02", "In 25 (6 O) 3.46 -0.26 -0.06", "O 104 (In4) 3.49 -0.12 -0.23", "In 33 (5 O) 3.62 0.02 0.08", "In 30 (6 O, was 7 O) 3.74 -0.12 -0.36", "In 55 (6 O) 3.75 -0.33 0.04", "In 56 (6 O) 3.80 -0.04 -0.12", "In 49 (5 O) 3.81 0.08 0.06", "O 160 (In3Zn) 3.93 0.12 -0.04", "O 119 (In4) 3.94 -0.14 -0.03"]}, "initial-state_shifts_in_r²SCAN_of_the_cell's_101_O": {"mean_change_from_the_perfect_film_of_the_17_within_4_Å_eV": -0.12, "greatest_eV": {"here": 0.61, "at_the_same_sites_in_the_perfect_film": 0.65}, "number_over_+0.8_eV": {"here": 0, "at_the_same_sites_in_the_perfect_film": 0}}, "rough_addition_to_the_shifts_beside_the_defect_if_it_were_alone,_with_no_background_or_free_carriers,_as_a_point_charge_in_the_film's_calculated_static_permittivity_eV": -0.17, "mean_seconds_for_one_hole_on_16_vCPUs,_with_the_last_two_starting_from_r²SCAN's_orbitals": {"the start in PBEsol": 268, "r²SCAN": 410, "LAK": 648, "HSE06": 2621}, "run_times": ["r²SCAN ground state, with core levels and field gradients, in VASP, 2 runs (174 atoms): 657 to 717 s each on 16 vCPUs (AMD EPYC, Intel Xeon).", "single points with a core hole in r²SCAN, then LAK, then HSE06, in VASP, 3 runs (174 atoms): 3,624 to 4,185 s each on 16 vCPUs (AMD EPYC, Intel Xeon).", "LAK ground state, with core levels and field gradients, in VASP (174 atoms): 674 s on 16 vCPUs (Intel Xeon).", "HSE06 ground state, with core levels and field gradients, in VASP (174 atoms): 2,523 s on 16 vCPUs (AMD EPYC)."]}